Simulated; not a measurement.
{"formula": "FeNi14Ge", "space_group": "Amm2", "property": "relaxed structure and formation energy", "method": {"name": "r²SCAN", "program": "dft", "known_error": "On magnetic metals in our tests, it missed measured formation enthalpies by 0.08 eV per atom and volumes by 2% on average. Its competing phases and elements may have used any of our builds. Put on one zero, their energies agreed within 0.13 meV per atom in nine of ten, but about one magnetic run in fifty ended in another state."}, "notes": ["A learned potential took the relaxation's first steps, and DFT finished it. No distortion of lower symmetry was looked for, except any that an order of spins or orbitals brings, so the crystal may be unstable against one.", "The hull is built from a list of measured and predicted phases of these elements, in the same method. Most of those were relaxed by a learned potential and then loosely by DFT, which in a few left the potential's cell as it was.", "In our tests the cohesive energies of 22 transition metals missed by 0.4 eV per atom on average, and a compound carries its elements' errors in proportion.", "The states at the Fermi level are averaged over about 0.1 eV.", "A label such as Ni1 counts that element's sites, in the structure's order.", "The formation energy is relative to ferromagnetic bcc Fe, ferromagnetic fcc Ni and diamond Ge.", "Our list of phases has no other structure of this formula, so none was compared.", "r²SCAN puts the magnetic metals Cr, Fe and Co too low in energy beside many of their compounds, so one that has been made can seem unstable, most of all where that element is among its competing phases. In our tests, the formation energies of CoSb, Co₂P, Zr₂Co, HfCo₂, FeGe, FeSi and Cr₃Si lay about 0.1 to 0.2 eV per atom above measured ones, but those of Pt's alloys with Cr or Fe (CrPt₃, FePt, FePt₃ and Fe₃Pt) lay about as far below.", "r²SCAN can give a metal moments that are too large, or that the real one lacks, and can choose the wrong order."], "structure": {"cell": {"a": 8.103, "b": 4.987, "c": 8.53}, "sites": [["Fe", "2a", 0, 0, 0], ["Ni", "2b", 0.5, 0, 0.162], ["Ni", "2b", 0.5, 0, 0.6626], ["Ni", "4c", 0.2522, 0, 0.3309], ["Ni", "4c", 0.2525, 0, 0.8321], ["Ni", "4d", 0, 0.2479, 0.7508], ["Ni", "4e", 0.5, 0.2488, 0.4121], ["Ni", "8f", 0.2509, 0.2491, 0.0809], ["Ge", "2a", 0, 0, 0.4994]], "relaxed_in": "r²SCAN", "before_relaxation": {"source": "a calculated one from the Alexandria database", "space_group": "Amm2", "cell": {"a": 8.17, "b": 5.018, "c": 8.653}, "sites": [["Fe", "2a", 0, 0, 0], ["Ni", "2b", 0.5, 0, 0.1651], ["Ni", "2b", 0.5, 0, 0.665], ["Ni", "4c", 0.2518, 0, 0.3326], ["Ni", "4c", 0.2517, 0, 0.8336], ["Ni", "4d", 0, 0.2486, 0.7524], ["Ni", "4e", 0.5, 0.2492, 0.4155], ["Ni", "8f", 0.25, 0.2486, 0.0833], ["Ge", "2a", 0, 0, 0.5013]]}}, "values": {"formation_energy_eV_per_atom": -0.029, "energy_above_hull_meV_per_atom": 66, "cohesive_energy_eV_per_atom": 4.63, "band_gap_eV": 0.0, "states_at_fermi_level_per_eV_per_atom": 1.05, "unenhanced_sommerfeld_coefficient_mJ_per_K2_per_mol_of_atoms": 2.46, "density_g_per_cm3": 9.15, "volume_Å3_per_atom": 10.77, "magnetic_order": "ferromagnetic", "kind_of_order_is_decided_in_this_method": true, "net_moment_μB_per_formula_unit": 11.95, "dimensions_of_bonding": 3, "is_polar": true, "nearest_neighbours_Å": {"Fe–Ni": 2.46, "Ni–Ni": 2.46, "Ni–Ge": 2.47}, "neighbours": {"Fe": "10 Ni (2 at 2.46, 6 at 2.48 and 2 at 2.50 Å) and 2 Ge at 2.49 Å [anticuboctahedron]", "Ni1, Ni2 and Ni6": "12 Ni at 2.46 to 2.51 Å [anticuboctahedron]", "Ni3": "11 Ni (2 at 2.46, 5 at 2.47 and 4 at 2.49 Å) and 1 Ge at 2.50 Å [cuboctahedron]", "Ni4": "11 Ni at 2.46 to 2.49 Å and 1 Fe at 2.50 Å [cuboctahedron]", "Ni5": "2 Fe at 2.46 and 2.48 Å, 2 Ge at 2.47 and 2.48 Å and 8 Ni at 2.47 to 2.52 Å [anticuboctahedron]", "Ni7": "10 Ni at 2.46 to 2.50 Å, 1 Fe at 2.48 Å and 1 Ge at 2.49 Å [cuboctahedron]", "Ge": "10 Ni at 2.47 to 2.50 Å and 2 Fe at 2.49 Å [anticuboctahedron]"}, "lowest_mixture_of_other_formulas": [{"formula": "FeNi8", "space_group": "I4/mmm", "share_of_atoms": 0.562, "formation_energy_eV_per_atom": -0.06, "structure_is_from": "Alexandria"}, {"formula": "Ni3Ge", "space_group": "Pm-3m", "share_of_atoms": 0.25, "formation_energy_eV_per_atom": -0.244, "structure_is_from": "the Materials Project"}, {"formula": "Ni", "share_of_atoms": 0.188}], "energy_above_that_mixture_meV_per_atom": 66}, "run_times": {"relaxation_and_ground_state": ["The learned potential PET-OMat, first guess at the structure, which DFT may not use (16 atoms): 9 s on 4 vCPUs (AMD EPYC).", "r²SCAN single point, 2 runs (16 atoms): 43 s (256 k-points, light settings) and 54 s (48 k-points, spin-polarised) on 4 vCPUs (Intel Xeon).", "r²SCAN single point, 9 runs (spin-polarised): from 30 s (16 atoms, 256 k-points, light settings) to 12 min (64 atoms, 120 k-points) on 16 vCPUs, summing to 38 min.", "r²SCAN relaxation, 5 runs (spin-polarised): from 51 s (16 atoms, 256 k-points, 5 steps) to 7.9 min (64 atoms, 64 k-points, 4 steps) on 16 vCPUs (Intel Xeon), summing to 19 min.", "r²SCAN single point, 2 runs (32 atoms, 128 k-points, spin-polarised, light settings): 1.7 to 5.9 min each on 16 vCPUs.", "r²SCAN single point with band energies (16 atoms, 1,372 k-points, bands at 219 k-points, spin-polarised): 7.5 min on 16 vCPUs (Intel Xeon).", "Together these used 19 vCPU-hours."]}}